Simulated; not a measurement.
{"formula": "Y3ONS2", "space_group": "C2/m", "property": "point defect", "of": {"defect": "O on S's site", "site": ["S", "4i", 0.2152, 0, 0.1519]}, "method": {"name": "r²SCAN supercell at one k-point, searched from several starting structures in PBEsol, relaxed in VASP, given its energies by single points in our DFT code, corrected for its size, and set against HSE06's band edges", "program": "VASP 6.6.1 for the supercells' structures, with our DFT code for their energies, our DFT code for the band edges and the permittivity, and pydefect 0.10.1 for the correction", "known_error": "This sort of defect wasn't checked systematically, but donors' levels deeper than 0.1 eV were 0.4 eV from measured ones on average, and anion vacancies' 0.6 eV, and localised holes were up to 0.8 eV too deep; formation energies were 0.5 eV off for Schottky and Frenkel pairs, nearly all in halides, and a like calculation of neutral oxygen vacancies was 0.8 eV off. All those tests but the oxygen vacancies' had VASP's energies for the supercells, and not our DFT code's. The cells weren't relaxed again in our DFT code, which would usually change the energies only slightly. A capture's relaxation and emission peak are more sensitive to that."}, "notes": ["N₂ and O₂ are taken as no richer than at 1000 K and 1 bar, and all else is at 0 K.", "An electron that might trap itself beside it wasn't sought. Only the nearest neighbours are listed, so longer bonds may be left out. HSE06 often makes so wide a gap too narrow, by a few tenths of an eV or, in the widest, by over 2 eV, so levels may lie further from one edge or both than is given, and one just inside the true gap may be missed. The edges' error also passes into the formation energies of charged states, and of those with a shallow or localised carrier.", "The remaining notes are on the crystal's structure and ground state.", "The gap in r²SCAN is typically 20 to 30% too narrow, by our tests."], "caution": "Some of these results are doubtful; see the notes after them.", "structure": {"cell": {"a": 15.134, "b": 3.825, "c": 9.522, "beta": 99.54}, "sites": [["Y", "4i", 0.0524, 0, 0.2625], ["Y", "4i", 0.1967, 0, 0.672], ["Y", "4i", 0.3895, 0, 0.0555], ["O", "4i", 0.4599, 0, 0.8613], ["N", "4i", 0.0951, 0, 0.8055], ["S", "4i", 0.2152, 0, 0.1519], ["S", "4i", 0.3648, 0, 0.5302]], "relaxed_in": "r²SCAN", "starting_structure": "a calculated one, made by putting other elements into a structure from the Materials Project or the Crystallography Open Database and relaxing it with the learned potential PET-OMat"}, "values": {"host_band_gap_eV": 3.24, "stable_charges": [1, 0], "transition_levels": [{"charges": "+1/0", "above_valence_band_eV": 0.24, "below_conduction_band_eV": 2.99, "kind": "hole localised at the defect"}], "formation_energy_with_fermi_level_at_valence_band_top_eV": {"+1": 1.12, "0": 1.36}, "formation_energy_with_fermi_level_in_mid_gap_eV": 1.36, "growth_for_these_energies": {"favours_the_defect": "most", "chemical_potentials_from_elements_at_0_K_eV": {"O": -4.81, "S": -2.18}, "in_equilibrium_with": ["the phases into which the crystal would decompose, in its place", "solid Y₄N₂S₃ from the Materials Project", "solid Y₂O₂S from the Materials Project", "solid YN from the Materials Project"]}, "opposite_growth": {"chemical_potentials_from_elements_at_0_K_eV": {"O": -4.76, "S": -2.0}, "in_equilibrium_with": ["the phases into which the crystal would decompose, in its place", "solid Y₂O₂S from the Materials Project", "solid Y₂S₃ (structure by analogy)"], "adds_to_formation_energy_eV": 0.14}, "unpaired_electrons": {"+1": 1, "0": 0}, "capture_of_a_carrier": {"charge_before": 1, "captures": "electron", "zero_phonon_line_eV": 2.99, "relaxation_energy_eV": 0.65, "mean_phonon_energy_meV": 37, "huang_rhys_factor": 17.4, "classical_barrier_to_nonradiative_capture_eV": 2.13, "emission_peak_if_radiative_eV": 2.34, "emission_width_at_300_K_eV": 0.47}}, "ground_state": {"method": "r²SCAN", "program": "our DFT code", "energy_above_hull_meV_per_atom": 7, "magnetic_order": "none"}, "notes_on_the_results": {"notes": ["Charges from +2 to −2 were calculated, in a supercell of 56 atoms whose images lie 9.5 Å apart. There, at one mean-value k-point, away from Γ, VASP relaxed 17 defect structures with PBEsol, and then, with r²SCAN, the best at each charge that the defect held. A relaxation stops, often at its first step in the second functional, once it is predicted to gain under 4 meV more in the first or 8 meV in the second, and that gain is counted. One that runs out of steps may have up to 50 meV left. The size correction (after Kumagai and Oba) uses a static permittivity of 12.4 to 14.9 by axis. Of two sites it is on the one that is lowest at a charge of 0, by 0.53 eV in PBEsol. Its other charges were started only there, and on another site its levels may differ.", "Aligned by the mean electrostatic potential, HSE06's valence-band top lies 0.49 eV below r²SCAN's, and its conduction-band bottom 0.16 eV above r²SCAN's, whose gap is 2.59 eV with the supercell's settings. Unless it is said below, a deep level stays put while those edges move, so its depth changes by that edge's shift.", "The formation energies and levels are from single points in our DFT code with r²SCAN, at the same k-point, on the structures that VASP relaxed: the perfect cell's and the defect's at charges of +2 and 0, and also as the trapped hole distorts it. The elements' energies are our DFT code's too, as the chemical potentials are. The structures, the spins, the orbitals that decide which states count and the relaxation that follows a capture are VASP's. So are r²SCAN's own gap and band edges above.", "At the level (+1/0) the hole is localised on a single N (one with 4 Y neighbours). Its energy is taken from the orbital that it empties, in the distorted cell with that orbital filled, since r²SCAN would spread it out, and moves with the valence-band top from r²SCAN to HSE06.", "At a charge of 0, it has 3 Y at 2.20 to 2.52 Å and 2 O at 3.30 Å, where S had 6 Y at 2.74 to 3.01 Å and 2 O at 3.25 Å (of which 3 Y are now 3.18 to 3.54 Å away), and lies 0.6 Å off the site. At a charge of +1 the defect has the localised hole. 51% of its orbital is on one N, with 19% in all on two Y nearby. The N's 4 bonds to Y, of 2.16 to 2.31 Å, lengthen by between 0.05 and 0.20 Å.", "These energies put the crystal 7 meV per atom above its competing phases of other formulas, which is within the functional's error, so it is taken as level with them, which narrows the chemical potentials' range or fixes them.", "At a charge of +1 the defect can capture an electron from the conduction-band bottom, which frees 2.99 eV. The atoms then move, by 2.3 amu^½ Å in mass-weighted distance, and give 0.65 eV to phonons, so the emission peaks at 2.34 eV. Of that relaxation, 0.19 eV is the correction for the cell's size, mostly for the ions' polarisation beyond it. The motion and its forces are only those within the cell. By the forces that set off that motion, the phonons' mean energy is 37 meV, and so the Huang–Rhys factor is 17. That makes the band 0.37 eV wide at half its height in the cold, and 0.47 eV at 300 K. The two states' parabolas cross 2.1 eV up, which is the classical barrier to capture without light. Any error in HSE06's gap passes into these energies. Stiff modes rule the phonons' mean energy, so the Huang–Rhys factor is a lower bound. In our tests in GaN, this method's emission peaks were 0.15 to 0.9 eV too low.", "With the Fermi level at the valence-band top, the formation energy is 3.17 eV at a charge of +2. By these runs that charge is never stable, and in a larger cell the defect may not keep it."]}, "run_times": {"this_property": ["Our DFT code, r²SCAN single point (14 atoms, 36 k-points): 8 s on 4 vCPUs (AMD EPYC).", "Our DFT code, HSE06 single point with band energies (14 atoms, 36 k-points, bands at 3 k-points): 80 s on 16 vCPUs (AMD EPYC).", "Our DFT code, r²SCAN single point with band energies (14 atoms, 81 k-points, bands at 4 k-points): 13 s on 4 vCPUs (AMD EPYC).", "Our DFT code, r²SCAN DFPT Γ-point phonons, permittivity and Born charges with their ground state (14 atoms, 60 k-points, further k-points of its own for the field's response): 60 s on 16 vCPUs (AMD EPYC).", "pydefect, finite-size charge corrections, 21 runs: 2 to 5 s each on 4 vCPUs, summing to 63 s.", "Our DFT code, r²SCAN single point, 4 runs (56 atoms, 1 k-point): from 21 s to 45 s on 4 vCPUs (Intel Xeon), summing to 2.1 min.", "Our DFT code, r²SCAN single point with band energies (14 atoms, 81 k-points, bands at 14 k-points): 26 s on 4 vCPUs (Intel Xeon).", "Its runs, timed or not, include those on the perfect crystal, and any on an element, but not those behind its hull of competing phases."]}}